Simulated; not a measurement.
{"formula": "Ti2CuZn3", "space_group": "Pmm2", "property": "relaxed structure and formation energy", "method": {"name": "r²SCAN", "program": "dft", "known_error": "On alloys and other crystals with few anions or none in our tests, it missed measured formation enthalpies by 0.05 eV per atom and volumes by 1.5% on average. Its competing phases and elements may have used any of our builds. Put on one zero, their energies agreed within 0.13 meV per atom in nine of ten, but about one magnetic run in fifty ended in another state."}, "notes": ["A learned potential took the relaxation's first steps, and DFT finished it. No distortion of lower symmetry was looked for, except any that an order of spins or orbitals brings, so the crystal may be unstable against one.", "The hull is built from a list of measured and predicted phases of these elements, in the same method. Most of those were relaxed by a learned potential and then loosely by DFT, which in a few left the potential's cell as it was.", "In our tests the cohesive energies of 22 transition metals missed by 0.4 eV per atom on average, and a compound carries its elements' errors in proportion.", "The states at the Fermi level are averaged over about 0.1 eV.", "A label such as Ti1 counts that element's sites, in the structure's order.", "The formation energy is relative to ω-Ti (lower in r²SCAN than its usual form), fcc Cu and hcp Zn.", "Our list of phases has no other structure of this formula, so none was compared.", "r²SCAN can give a metal moments that are too large, or that the real one lacks, and can choose the wrong order."], "caution": "Some of these results are doubtful; see the notes after them.", "structure": {"cell": {"a": 2.842, "b": 4.209, "c": 7.296}, "sites": [["Ti", "1a", 0, 0, 0], ["Ti", "1b", 0, 0.5, 0.4811], ["Cu", "1c", 0.5, 0, 0.324], ["Zn", "1c", 0.5, 0, 0.6549], ["Zn", "1d", 0.5, 0.5, 0.158], ["Zn", "1d", 0.5, 0.5, 0.8226]], "relaxed_in": "r²SCAN", "before_relaxation": {"source": "a calculated one from the Alexandria database", "space_group": "Pmm2", "cell": {"a": 2.776, "b": 4.299, "c": 7.451}, "sites": [["Ti", "1a", 0, 0, 0], ["Ti", "1b", 0, 0.5, 0.4837], ["Cu", "1c", 0.5, 0, 0.3262], ["Zn", "1c", 0.5, 0, 0.6567], ["Zn", "1d", 0.5, 0.5, 0.1596], ["Zn", "1d", 0.5, 0.5, 0.8236]]}}, "values": {"formation_energy_eV_per_atom": -0.198, "energy_above_hull_meV_per_atom": 55, "cohesive_energy_eV_per_atom": 3.14, "band_gap_eV": 0.0, "states_at_fermi_level_per_eV_per_atom": 0.43, "unenhanced_sommerfeld_coefficient_mJ_per_K2_per_mol_of_atoms": 1.02, "density_g_per_cm3": 6.76, "volume_Å3_per_atom": 14.55, "magnetic_order": "ferrimagnetic", "kind_of_order_is_decided_in_this_method": false, "net_moment_μB_per_formula_unit": 0.89, "dimensions_of_bonding": 3, "is_polar": true, "nearest_neighbours_Å": {"Cu–Zn": 2.41, "Zn–Zn": 2.43, "Ti–Zn": 2.75, "Ti–Cu": 2.76}, "neighbours": {"Ti1": "2 Cu at 2.76 Å, 10 Zn (4 at 2.79, 4 at 2.85 and 2 at 2.89 Å) and 2 Ti at 2.84 Å", "Ti2": "8 Zn (2 at 2.75, 4 at 2.84 and 2 at 2.87 Å), 4 Cu at 2.79 Å and 2 Ti at 2.84 Å", "Cu": "3 Zn (1 at 2.41 and 2 at 2.43 Å), 6 Ti (2 at 2.76 and 4 at 2.79 Å) and 2 Cu at 2.84 Å", "Zn1": "1 Cu at 2.41 Å, 4 Zn (2 at 2.43 and 2 at 2.84 Å) and 6 Ti (4 at 2.84 and 2 at 2.89 Å)", "Zn2": "2 Cu at 2.43 Å, 3 Zn (1 at 2.45 and 2 at 2.84 Å) and 6 Ti (2 at 2.75 and 4 at 2.79 Å)", "Zn3": "5 Zn (2 at 2.43, 1 at 2.45 and 2 at 2.84 Å) and 6 Ti (4 at 2.85 and 2 at 2.87 Å)"}, "lowest_mixture_of_other_formulas": [{"formula": "TiZn2", "space_group": "P6_3/mmc", "share_of_atoms": 0.5, "formation_energy_eV_per_atom": -0.29, "structure_is_from": "the Materials Project"}, {"formula": "TiCu2Zn", "space_group": "Fm-3m", "share_of_atoms": 0.333, "formation_energy_eV_per_atom": -0.19, "structure_is_from": "the Materials Project"}, {"formula": "TiZn", "space_group": "P4/mmm", "share_of_atoms": 0.167, "formation_energy_eV_per_atom": -0.263, "structure_is_by_analogy": true}], "energy_above_that_mixture_meV_per_atom": 55}, "notes_on_the_results": {"notes": ["The magnetic order is undecided, since the lowest states are too close to rank with confidence."]}, "run_times": {"relaxation_and_ground_state": ["The learned potential PET-MAD, first guess at the structure, which DFT may not use (6 atoms): 11 s on 4 vCPUs (AMD EPYC).", "r²SCAN single point, 8 runs (6 atoms): from 14 s (96 k-points, spin-polarised) to 48 s (990 k-points, spin-polarised) on 4 vCPUs (AMD EPYC), summing to 3.3 min.", "r²SCAN single point, 17 runs (spin-polarised): from 14 s (12 atoms, 252 k-points, light settings) to 39 s (24 atoms, 120 k-points, light settings) on 16 vCPUs (AMD EPYC), summing to 7.2 min.", "r²SCAN relaxation, 4 runs (spin-polarised): from 9 s (6 atoms, 440 k-points, 6 steps) to 53 s (12 atoms, 560 k-points, 4 steps) on 16 vCPUs (AMD EPYC), summing to 2.1 min.", "r²SCAN single point, 4 runs (12 atoms, 240 k-points, spin-polarised, light settings): 2.7 to 3.3 min each on 4 vCPUs (AMD EPYC), summing to 12 min.", "r²SCAN single point, 2 runs (12 atoms, 240 k-points, spin-polarised, light settings): 66 to 82 s each on 16 vCPUs (AMD EPYC).", "r²SCAN single point with band energies (12 atoms, 520 k-points, bands at 232 k-points, spin-polarised): 57 s on 16 vCPUs (AMD EPYC).", "Together these used 4.5 vCPU-hours."]}}